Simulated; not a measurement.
{"formula": "Ba2SrY2Cu2PtO10", "space_group": "C2/m", "property": "magnetic ground state among collinear orders", "method": {"name": "r²SCAN", "program": "dft", "known_error": "On insulators without a U in our tests, it told rightly whether a magnet has a net moment or is an antiferromagnet in 124 of 135, missed measured ordered moments by 0.4 μB on average, and gave an order to 9 of 22 that really have none. Its competing phases and elements may have used one too. Put on one zero, their energies agreed within 0.13 meV per atom in nine of ten, but about one magnetic run in fifty ended in another state."}, "notes": ["The moments are spins alone, and a site's is that within a sphere whose radius is about 0.4 of its atom's shortest bond.", "A label such as O2 counts that element's sites, in the structure's order.", "The values with spin–orbit coupling rest on a further run, with no atom moved and the spins started along c. All the others leave it out."], "caution": "Some of these results are doubtful; see the notes after them.", "structure": {"cell": {"a": 12.426, "b": 5.737, "c": 7.34, "beta": 105.43}, "sites": [["Ba", "4i", 0.1502, 0, 0.5282], ["Sr", "2a", 0, 0, 0], ["Y", "4i", 0.3099, 0, 0.1253], ["Cu", "4i", 0.4148, 0, 0.8053], ["Pt", "2d", 0, 0.5, 0.5], ["O", "4i", 0.3332, 0, 0.4518], ["O", "8j", 0.0187, 0.2754, 0.7211], ["O", "8j", 0.1755, 0.2637, 0.1205]], "relaxed_in": "r²SCAN", "starting_structure": "a calculated one from the Materials Project"}, "values": {"magnetic_order": "antiferromagnetic", "kind_of_order_is_decided_in_this_method": true, "net_moment_μB_per_formula_unit": 0.0, "site_moments_μB": {"Cu": [0.62, -0.62], "O2": [0.09, -0.09], "O3": [0.1, -0.1]}, "with_spin_orbit": {"sizes_of_spin_moments_μB": {"Cu": 0.62}}, "without_it_on_the_same_k_points": {"sizes_of_spin_moments_μB": {"Cu": 0.62}}, "list_of_orders": [{"order": "the ground state's order (spins opposed in all of the Cu–Cu pairs at 3.07 Å, all at 5.44 Å, none at 5.74 Å and all at 5.94 Å)", "energy_meV_per_magnetic_atom": -3.9}, {"order": "spins opposed in all of the Cu–Cu pairs at 3.07 Å, all at 5.44 Å, all at 5.74 Å and half at 5.94 Å", "energy_meV_per_magnetic_atom": -3.6}, {"order": "spins opposed in all of the Cu–Cu pairs at 3.07 Å, none at 5.44 Å, none at 5.74 Å and none at 5.94 Å", "energy_meV_per_magnetic_atom": -2.9}, {"order": "spins opposed in all of the Cu–Cu pairs at 3.07 Å, all at 5.44 Å, none at 5.74 Å and none at 5.94 Å", "energy_meV_per_magnetic_atom": -2.7}, {"order": "parallel spins", "energy_meV_per_magnetic_atom": 0}]}, "ground_state": {"method": "r²SCAN", "program": "dft", "energy_above_hull_meV_per_atom": 0}, "notes_on_the_results": {"notes": ["By their coarse meshes of k-points, the list's energies can be several meV off.", "Spins are opposed in all of the Cu–Cu pairs at 3.07 Å. The spins form alternating (001) layers, 2.8 to 4.3 Å apart.", "This is the lowest state found from 13 collinear starts. The list's distances and energies, per Cu, are from rougher runs with fewer k-points, on the structure relaxed from parallel spins. With the full k-points, and relaxed only where that promised a gain, this state lies 3.9 meV per Cu below parallel spins. Relaxing this order promised next to no gain, so its structure is the one to which the parallel start relaxed. The list leaves out further states, from −2.6 up.", "Without a U, the gap in r²SCAN of a compound with moments on an open d shell can be several times too narrow."]}}